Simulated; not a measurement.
{"formula": "TlMn2Se4", "space_group": "P2/m", "property": "magnetic ground state among collinear orders", "method": {"name": "r²SCAN+rVV10", "program": "dft", "known_error": "On metals of V to Ni other than oxides and halides in our tests, it told rightly whether a magnet has a net moment or is an antiferromagnet in 82 of 96, made strong magnets' net moments 14% too large on average, and gave moments to 13 of 22 that have no magnetic order. Its competing phases and elements may have used any of our builds. Put on one zero, their energies agreed within 0.13 meV per atom in nine of ten, but about one magnetic run in fifty ended in another state."}, "notes": ["The moments are spins alone, and a site's is that within a sphere whose radius is about 0.4 of its atom's shortest bond.", "A label such as Mn1 counts that element's sites, in the structure's order.", "The values with spin–orbit coupling rest on a further run, with no atom moved and the spins started along c. All the others leave it out.", "The polarisation is averaged over about 0.1 eV.", "Without a U, r²SCAN+rVV10 can turn an insulating sulfide or selenide with moments into a metal, as r²SCAN did GaV₄S₈ in our tests, though most such metals had no gap in HSE06 either.", "r²SCAN+rVV10 can give a metal moments that are too large, or that the real one lacks, and can choose the wrong order."], "caution": "Some of these results are doubtful; see the notes after them.", "values": {"magnetic_order": "ferromagnetic", "kind_of_order_is_decided_in_this_method": true, "net_moment_μB_per_formula_unit": 7.0, "magnetisation_T": 0.46, "site_moments_μB": {"Mn1": 3.62, "Mn2": 3.64, "Se1": -0.15, "Se2": -0.13}, "spin_polarisation_at_fermi_level_percent": 100, "whole_band_gap_of_the_insulating_spin_eV": 0.73, "with_spin_orbit": {"sizes_of_spin_moments_μB": {"Mn": 3.63}, "net_spin_moment_μB_per_formula_unit": 7.0}, "without_it_on_the_same_k_points": {"sizes_of_spin_moments_μB": {"Mn": 3.63}, "net_spin_moment_μB_per_formula_unit": 7.0}, "list_of_orders": [{"order": "parallel spins", "energy_meV_per_magnetic_atom": 0}, {"order": "spins opposed in none of the Mn1–Mn2 pairs at 3.63 Å, none of the Mn1–Mn1 pairs at 3.65 Å and half at 7.69 Å", "energy_meV_per_magnetic_atom": 13.2}, {"order": "spins opposed in none of the Mn1–Mn2 pairs at 3.63 Å, none of the Mn1–Mn1 pairs at 3.65 Å and all at 7.69 Å", "energy_meV_per_magnetic_atom": 30}, {"order": "spins opposed in all of the Mn1–Mn2 pairs at 3.63 Å, none of the Mn1–Mn1 pairs at 3.65 Å and none at 7.69 Å", "energy_meV_per_magnetic_atom": 35}]}, "structure": {"cell": {"a": 6.271, "b": 3.653, "c": 7.691, "beta": 90.49}, "sites": [["Tl", "1a", 0, 0, 0], ["Mn", "1c", 0, 0, 0.5], ["Mn", "1h", 0.5, 0.5, 0.5], ["Se", "2m", 0.3325, 0, 0.3182], ["Se", "2n", 0.1691, 0.5, 0.6855]], "relaxed_in": "r²SCAN+rVV10", "starting_structure": "a calculated one from the Alexandria database"}, "ground_state": {"method": "r²SCAN+rVV10", "program": "dft", "energy_above_hull_meV_per_atom": 29}, "notes_on_the_results": {"notes": ["By their coarse meshes of k-points, the list's energies can be several meV off.", "This is the lowest state found from 13 collinear starts. The list's distances and energies, per Mn, are from rougher runs with fewer k-points, on the structure relaxed from parallel spins. With the two compared states relaxed and with the full k-points, the best other state of short period (spins opposed in none of the Mn1–Mn2 pairs at 3.63 Å, none of Mn1–Mn1 at 3.65 Å and all at 7.69 Å) lies 27 meV per Mn higher. An order that turns over less often, as with two layers up and two down, or unevenly, as with one spin in four, lies closer to parallel spins, at +12.8 meV per Mn with the full k-points, but isn't counted as the best other state. The list leaves out further states, from +42 up.", "It is a half-metal, with its gap in the minority spin."]}}